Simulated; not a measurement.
{"formula": "C2H5ClN4", "space_group": "P2_1/c", "property": "relaxed structure and formation energy", "method": {"name": "r²SCAN+rVV10", "program": "dft", "known_error": "On molecular and organic crystals with hydrogen in our tests, none with a Hubbard U, it put 14 formation energies 0.1 eV per atom below their measured enthalpies, and made volumes 5% too small, on average. Its competing phases and elements may have used any of our builds. Put on one zero, their energies agreed within 0.13 meV per atom in nine of ten, but about one magnetic run in fifty ended in another state."}, "notes": ["The hull is built from a list of measured and predicted phases of these elements, in the same method. Most of those were relaxed by a learned potential and then loosely by DFT, which in a few left the potential's cell as it was.", "The formation energy leaves out zero-point energy, which matters with so much hydrogen, and in our tests those of compounds rich in N–H bonds lay 0.06 to 0.19 eV per atom below their measured enthalpies.", "The cohesive energy is relative to free atoms, and not to free molecules.", "An organic compound can lie far above the hull and still keep, since its bonds change only over high barriers.", "The groups are judged by their atoms' distances, and leave out bonds to metals.", "A label such as C1 counts that element's sites, in the structure's order.", "The formation energy is relative to graphite, H₂ molecules, N₂ molecules and Cl₂ molecules.", "In a crystal of molecules, the gap in r²SCAN+rVV10 was typically 35 to 45% narrower than by G₀W₀ in our tests."], "structure": {"cell": {"a": 4.966, "b": 7.239, "c": 14.594, "beta": 93.27}, "sites": [["C", "4e", 0.073, 0.0515, 0.3616], ["C", "4e", 0.1749, 0.7222, 0.5948], ["H", "4e", 0.1979, 0.2101, 0.4797], ["H", "4e", 0.2302, 0.5515, 0.8577], ["H", "4e", 0.2413, 0.6041, 0.5571], ["H", "4e", 0.3238, 0.5272, 0.3136], ["H", "4e", 0.3445, 0.147, 0.7397], ["N", "4e", 0.0566, 0.1829, 0.4254], ["N", "4e", 0.1458, 0.5678, 0.1933], ["N", "4e", 0.2182, 0.0499, 0.7648], ["N", "4e", 0.3068, 0.7084, 0.167], ["Cl", "4e", 0.4396, 0.225, 0.0896]], "relaxed_in": "r²SCAN+rVV10", "before_relaxation": {"source": "a measured one from the Crystallography Open Database", "space_group": "P2_1/c", "cell": {"a": 5.099, "b": 7.23, "c": 15.042, "beta": 96.52}, "sites": [["C", "4e", 0.0744, 0.0576, 0.3663], ["C", "4e", 0.1705, 0.7239, 0.5938], ["H", "4e", 0.191, 0.218, 0.472], ["H", "4e", 0.21, 0.529, 0.865], ["H", "4e", 0.239, 0.627, 0.559], ["H", "4e", 0.308, 0.519, 0.302], ["H", "4e", 0.324, 0.124, 0.738], ["N", "4e", 0.0633, 0.1889, 0.4269], ["N", "4e", 0.1439, 0.5659, 0.1873], ["N", "4e", 0.216, 0.0541, 0.7578], ["N", "4e", 0.3057, 0.7028, 0.1633], ["Cl", "4e", 0.4548, 0.2219, 0.0886]]}}, "values": {"formation_energy_eV_per_atom": -0.127, "energy_above_hull_meV_per_atom": 282, "cohesive_energy_eV_per_atom": 4.09, "band_gap_eV": 4.68, "gap_is_direct": true, "least_direct_gap_eV": 4.68, "density_g_per_cm3": 1.53, "volume_Å3_per_atom": 10.91, "magnetic_order": "none", "covalent_groups_of_non_metals_per_formula_unit": {"C2H5N4": 1}, "dimensions_of_bonding": 0, "is_polar": false, "nearest_neighbours_Å": {"H–N": 1.02, "C–H": 1.08, "C–N": 1.31, "H–Cl": 2.0}, "neighbours": {"C1 and C2": "1 H at 1.08 Å and 2 N at 1.31 to 1.36 Å (N–C–N 106 to 111°)", "H1": "1 N at 1.05 Å, facing 1 Cl at 2.00 Å (N–H···Cl 174°)", "H2 and H3": "1 C at 1.08 Å", "H4": "1 N at 1.03 Å, facing 1 Cl at 2.29 Å (N–H···Cl 174°)", "H5": "1 N at 1.02 Å, facing 1 N at 2.38 Å (N–H···N 122°)", "N1": "1 H at 1.05 Å and 2 C at 1.34 and 1.36 Å (C–N–C 107°)", "N2": "1 C at 1.32 Å and 2 N at 1.36 and 1.38 Å", "N3": "2 H at 1.02 and 1.03 Å (109° apart) and 1 N at 1.38 Å", "N4": "1 C at 1.31 Å and 1 N at 1.36 Å (C–N–N 104°)", "Cl": "1 H at 2.00 Å"}, "lowest_mixture_of_other_formulas": [{"formula": "NH4Cl", "space_group": "P-43m", "share_of_atoms": 0.5, "formation_energy_eV_per_atom": -0.706, "structure_is_from": "the Materials Project"}, {"formula": "C3H6N6", "space_group": "P2_1/c", "share_of_atoms": 0.208, "formation_energy_eV_per_atom": -0.23}, {"formula": "N2", "space_group": "P4_2/mnm", "share_of_atoms": 0.167, "formation_energy_eV_per_atom": -0.047, "structure_is_from": "the Materials Project"}, {"formula": "C", "share_of_atoms": 0.125}], "energy_above_that_mixture_meV_per_atom": 282}, "measured": ["Measured at an unlisted temperature: a = 5.099 Å, b = 7.230 Å, c = 15.042 Å and β = 96.52° (Laus et al., Crystal Growth & Design, 2006; COD 4504589). The relaxed volume is 4.9% smaller. In the measured cell, the relaxed fractional coordinates put every atom but H within 0.11 Å of its measured place, and every H within 0.23 Å. A measured place of H is often rough, above all where it was found with X-rays, which hardly see H and put it too near the atom that it is bonded to.", "Measured: volume 11.15 Å³/atom (293 K, diffraction).", "Measured: volume 11.48 Å³/atom (293 K, diffraction)."], "notes_on_the_results": {"notes": ["DFT reaches this structure both by itself and after a learned potential has taken the relaxation's first steps. No distortion of lower symmetry was looked for, except any that an order of spins or orbitals brings, so the crystal may be unstable against one.", "The strongest bonds, judged by their lengths, form separate C₂H₅N₄ groups and single Cl atoms, and the shortest contact between those is H–Cl at 2.00 Å. Between atoms other than H it is N–Cl at 3.05 Å.", "Another structure of this formula, a measured one (COD 4504587) in space group P2_1/c too, made of separate Cl and C₂H₅N₄ groups whose atoms are bonded differently, lies 9 meV per atom above the crystal.", "The relaxed crystal is itself among the listed phases, and the Materials Project or the COD lists a sample in its space group.", "No moments survive from a start with parallel spins.", "The band gap is direct, at the zone-boundary point k = (0.5, 0, 0). Here k is in the reciprocal axes of the conventional cell."]}, "run_times": {"relaxation_and_ground_state": ["The learned potential PET-MAD, first guess at the structure, which DFT may not use (48 atoms): 18 s on 4 vCPUs (AMD EPYC).", "r²SCAN+rVV10 single point, 2 runs (48 atoms, spin-polarised): 12 s (24 k-points) and 15 s (20 k-points) on 16 vCPUs (Intel Xeon).", "r²SCAN+rVV10 relaxation, 4 runs (48 atoms): from 20 s (12 k-points, 7 steps) to 64 s (20 k-points, 14 steps) on 16 vCPUs (Intel Xeon), summing to 2.1 min.", "r²SCAN+rVV10 single point with band energies, 2 runs (48 atoms, 24 k-points): 14 s (bands at 5 k-points) and 23 s (bands at 37 k-points) on 16 vCPUs (Intel Xeon).", "Together these used 52 vCPU-minutes."]}}